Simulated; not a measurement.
{"formula": "Sc8Fe2Au", "space_group": "C2/m", "property": "orbital make-up of the electronic states", "method": {"name": "r²SCAN, with Löwdin's projections of the states", "program": "our DFT code", "known_error": "In our tests on 61 crystals, our DFT code and VASP agreed within 0.05 eV on a centre and 1 point on a share nine times in ten, but another choice of orbitals often changes a share by 10 to 60% of itself, and typically moves a centre by 0.1 eV, or by 0.3 for an early metal's d and 0.7 for a metal's p."}, "notes": ["Our DFT code projects the states on free atoms' orbitals, made orthogonal by Löwdin's method, and our own script averages over energy, so counts and shares are approximate.", "A shell's centre is the mean energy of the middle 80% of its filled states, over all its element's atoms, and its marks are the means around their 10% and 90% points. Its count includes its share of the bonds, so a formally empty shell has one too.", "Energies are from the Fermi level, and states are counted down to −12 eV, or −17 for Sc 3d. A shell may have gaps between its marks, so its centre is a mean and needn't be a level. Weight in a distant band can pull a mark far out, and the centre too.", "Densities of states are of both spins, and are converged to about 5%, except beside narrow peaks and in dips. Those at the Fermi level are averaged over about 0.1 eV, so beside a steep edge they take in its tail.", "The rest of the states lies in shells that aren't named, such as most elements' outer s, or in no orbital, as between the atoms. Most metals' empty p shells aren't projected on, so their neighbours' counts and shares take in part of that weight.", "The d shell of Sc is wide enough to take in part of the neighbours' states, so its weight in the filled states and at the Fermi level can be too high.", "These states are calculated without spin–orbit coupling, which would split Au 5d.", "The remaining notes are on the crystal's structure and ground state.", "r²SCAN puts the magnetic metals Cr, Fe and Co too low in energy beside many of their compounds, so one that has been made can seem unstable, most of all where that element is among its competing phases.", "r²SCAN can give a metal moments that are too large, or that the real one lacks, and can choose the wrong order."], "values": {"filled_shells": {"Sc 3d": {"electrons_per_atom": 1.9, "centre_eV": -1.35, "lower_mark_eV": -3.3, "upper_mark_eV": -0.3}, "Fe 3d": {"electrons_per_atom": 6.9, "centre_eV": -2.01, "lower_mark_eV": -2.8, "upper_mark_eV": -0.8}, "Au 5d": {"electrons_per_atom": 9.5, "centre_eV": -4.97, "lower_mark_eV": -5.2, "upper_mark_eV": -4.6}}, "states_at_the_fermi_level_per_eV_per_atom": 0.68, "mean_states_per_eV_per_atom_in_ranges_from_the_fermi_level": {"−1.5 to 0 eV": 1.03, "−0.3 to 0 eV": 0.76, "0 to 0.3 eV": 0.89, "0 to 1.5 eV": 1.31}, "shares_at_the_fermi_level_percent": {"Sc 3d": 69, "Fe 3d": 11, "Au 5d": 1, "the rest": 20}, "states_at_the_fermi_level_per_eV_per_atom_of_its_element": {"Sc 3d": 0.65, "Fe 3d": 0.41, "Au 5d": 0.04}}, "structure": {"cell": {"a": 8.017, "b": 12.107, "c": 4.955, "beta": 105.76}, "sites": [["Sc", "4g", 0, 0.234, 0], ["Sc", "4i", 0.3725, 0, 0.1918], ["Sc", "8j", 0.1974, 0.1321, 0.5888], ["Fe", "4h", 0, 0.3151, 0.5], ["Au", "2a", 0, 0, 0]], "relaxed_in": "r²SCAN", "starting_structure": "a calculated one from the Alexandria database"}, "ground_state": {"method": "r²SCAN", "program": "our DFT code", "energy_above_hull_meV_per_atom": 162, "magnetic_order": "antiferromagnetic"}, "notes_on_the_results": {"notes": ["Within 1.5 eV of the Fermi level the density of states, per eV and atom and averaged over about 0.1 eV, is highest (1.62) at the upper end of that range. Within 1.5 eV of the Fermi level it is lowest (0.67) at −0.05 eV."]}, "run_times": {"this_property": ["Our DFT code, r²SCAN single point with density of states, 2 runs (22 atoms, 5×5×5 k-mesh, 810-point k-mesh for the density of states, spin-polarised): 3.4 to 4.6 min each on 16 vCPUs (AMD EPYC)."]}}